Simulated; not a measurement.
{"formula": "Mg6RhBi2", "space_group": "Immm", "property": "relaxed structure and formation energy", "method": {"name": "r²SCAN+rVV10", "program": "dft"}, "notes": ["A learned potential took the relaxation's first steps, and DFT finished it. No distortion of lower symmetry was looked for, except any that an order of spins or orbitals brings, so the crystal may be unstable against one.", "The hull is built from a list of measured and predicted phases of these elements, in the same method. Most of those were relaxed by a learned potential and then loosely by DFT, which in a few left the potential's cell as it was.", "In our tests the cohesive energies of 22 transition metals missed by 0.4 eV per atom on average, and a compound carries its elements' errors in proportion.", "Without spin–orbit coupling, which lowers free atoms of Tl, Pb, Bi and Po, the cohesive energy is too high.", "The states at the Fermi level are averaged over about 0.1 eV.", "A label such as Mg1 counts that element's sites, in the structure's order.", "The formation energy is relative to hcp Mg, fcc Rh and rhombohedral Bi."], "caution": "Some of these results are doubtful; see the notes after them.", "values": {"formation_energy_eV_per_atom": -0.254, "energy_above_hull_meV_per_atom": 61, "cohesive_energy_eV_per_atom": 2.68, "band_gap_eV": 0.0, "states_at_fermi_level_per_eV_per_atom": 0.28, "unenhanced_sommerfeld_coefficient_mJ_per_K2_per_mol_of_atoms": 0.65, "density_g_per_cm3": 4.92, "volume_Å3_per_atom": 24.99, "magnetic_order": "none", "formation_energy_with_spin_orbit_eV_per_atom": -0.244, "band_gap_with_spin_orbit_eV": 0.0, "states_at_fermi_level_with_spin_orbit_per_eV_per_atom": 0.26, "dimensions_of_bonding": 3, "is_polar": false, "nearest_neighbours_Å": {"Mg–Rh": 2.59, "Mg–Bi": 3.0}, "neighbours": {"Mg1": "2 Rh at 2.72 Å, 5 Mg (1 at 2.87 and 4 at 3.06 Å) and 2 Bi at 3.19 Å", "Mg2": "1 Rh at 2.59 Å, 3 Bi (2 at 3.00 and 1 at 3.01 Å) and 3 Mg (2 at 3.06 and 1 at 3.27 Å)", "Rh": "8 Mg (4 at 2.59 and 4 at 2.72 Å) [cube]", "Bi": "8 Mg (4 at 3.00, 2 at 3.01 and 2 at 3.19 Å) [distorted cube]"}, "lowest_mixture_of_other_formulas": [{"formula": "Mg3Bi2", "space_group": "P-3m1", "share_of_atoms": 0.556, "formation_energy_eV_per_atom": -0.31, "structure_is_from": "the Materials Project"}, {"formula": "Mg2Rh", "space_group": "I4/mmm", "share_of_atoms": 0.256, "formation_energy_eV_per_atom": -0.4, "structure_is_from": "the Materials Project"}, {"formula": "Mg44Rh7", "space_group": "F-43m", "share_of_atoms": 0.189, "formation_energy_eV_per_atom": -0.213, "structure_is_from": "the Materials Project"}], "energy_above_that_mixture_meV_per_atom": 61}, "structure": {"cell": {"a": 4.614, "b": 6.989, "c": 13.948}, "sites": [["Mg", "4g", 0, 0.2055, 0], ["Mg", "8l", 0, 0.2661, 0.3564], ["Rh", "2b", 0, 0.5, 0.5], ["Bi", "4j", 0.5, 0, 0.325]], "relaxed_in": "r²SCAN+rVV10", "before_relaxation": {"source": "a calculated one from the Alexandria database", "space_group": "Immm", "cell": {"a": 4.651, "b": 7.019, "c": 14.345}, "sites": [["Mg", "4g", 0, 0.2052, 0], ["Mg", "8l", 0, 0.2735, 0.3549], ["Rh", "2b", 0, 0.5, 0.5], ["Bi", "4j", 0.5, 0, 0.3291]]}}, "notes_on_the_results": {"notes": ["The values with spin–orbit coupling rest on a further run, with no atom moved. All the others leave it out. The coupling's change in the states at the Fermi level is only rough, above all near a band's edge, since its tetrahedra aren't corrected for the bands' curvature.", "Another structure of this formula, one from Alexandria in space group P-62m, lies 40 meV per atom below the crystal. That structure has a formation energy of −0.294 eV per atom and 22.5 Å³ per atom, and is listed with 9 atoms in its primitive cell. On its own mesh of k-points, that structure's gap is zero in r²SCAN+rVV10.", "No moments survive from a start with parallel spins."], "on_the_method": {"known_error": "On compounds with a large volume per atom in our tests, it missed measured formation enthalpies by 0.06 eV per atom and volumes by 1.7% on average. Its competing phases and elements may have used any of our builds. Put on one zero, their energies agreed within 0.13 meV per atom in nine of ten, but about one magnetic run in fifty ended in another state."}}, "run_times": {"relaxation_and_ground_state": ["The learned potential PET-MAD, first guess at the structure, which DFT may not use (9 atoms): 11 s on 4 vCPUs (Intel Xeon).", "r²SCAN+rVV10 single point, 3 runs (9 atoms): from 5 s (135 k-points, light settings) to 23 s (48 k-points, spin-polarised) on 4 vCPUs (AMD EPYC), summing to 37 s.", "r²SCAN+rVV10 single point (9 atoms, 432 k-points): 6 s on 16 vCPUs (AMD EPYC).", "r²SCAN+rVV10 relaxation (9 atoms, 200 k-points, 7 steps): 13 s on 16 vCPUs (Intel Xeon).", "r²SCAN+rVV10 single point with band energies (9 atoms, 192 k-points, bands at 175 k-points): 11 s on 16 vCPUs (AMD EPYC).", "r²SCAN+rVV10 single point with density of states (9 atoms, 135 k-points, 1,080-point k-mesh for the density of states): 9 s on 16 vCPUs (AMD EPYC).", "r²SCAN+rVV10+SOC single point with density of states (9 atoms, 135 k-points, 1,080-point k-mesh for the density of states): 21 s on 16 vCPUs (AMD EPYC).", "Together these used 19 vCPU-minutes."]}}